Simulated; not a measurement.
{"conductor": "Cu (fcc)", "space_group": "Fm-3m (225)", "shape": "a free-standing wire along [110]", "atoms_in_the_bare_cut's_repeat": "Cu4", "nominal_diameter_nm_at_r²SCAN's_lattice": 0.48, "series": ["The wires of Cu (fcc) along [110]"], "about": "The ballistic conductance counts the channels that are open along the current, with the atoms at rest. It's the most that this perfect periodic structure could pass, with ideal contacts, and isn't a resistivity: a real line conducts far less once it's longer than a mean free path, and roughness can scatter its surface's states most.", "method": "Plane-wave PAW DFT in VASP, in r²SCAN, PBEsol and RPBE, at 450 eV, with the datasets Cu, about 11 Å of vacuum and no dipole correction. The structure is r²SCAN's, and in PBEsol and RPBE it's scaled evenly to that method's own bulk volume, without being relaxed again. The self-consistent run, which gives the work function, has a Gaussian smearing of 0.06 eV, and k-points that span 60 Å or more. In its fixed potential we took the bands and their slopes at 88 k-points in r²SCAN, on a mesh that is 10 times as fine near the Fermi level. Our own script then continued each level linearly across its cell of that mesh, found the chemical potential at 300 K, and averaged the number of open channels over the electrons' energies. The bulk's values are calculated likewise, along the same direction. The nominal diameter and cross-section are those of a cylinder that holds the conductor's atoms at the bulk's mean volume for an atom. The excess energy is at 0 K, over as much of the bulk crystal as its atoms make. 1 fΩ m² is 10⁻¹⁵ Ω m², and one quantum is 77.5 µS.", "structure_found_by": "Of the round cuts of about this diameter through the crystal, we took the one that breaks the fewest bonds for its girth, by a count of bonds and not by DFT. It keeps r²SCAN's bulk lattice along its axis, in the shortest repeat. PBEsol relaxed all its atoms, both as cut and from a shaken start with no symmetry. The shaken one ended no lower, to within 4 meV, so r²SCAN then relaxed the other. Longer repeats and other packings weren't searched, so it needn't be the lowest form, and a real wire might reconstruct or break up. r²SCAN's relaxation has 0.1 eV of smearing, and k-points that span 40 Å or more. With those it also tried a start with parallel moments and one with mixed signs. No moment of 0.1 μB stayed that lowers the cell by 3 meV, so the final runs start with no spin. r²SCAN was also searched again with its final run's settings, from parallel and mixed moments, and the lowest settled state is taken if it's over 3 meV lower, in that method alone and with no further relaxation.", "tests": "Our sums gave free electrons' exact conductance within 1% in one, two and three dimensions, but they can miscount at a node or a small gap, usually upwards, unless the mesh there is very fine. Several metals' bulk conductances are within about 1% of those that a second code, our DFT code, gave by another method, and CoSi's and CuAl2's within 3%. A finer mesh moved most tested bulks' by at most about 1%. In six wires, of Cu, Ru, Mo, NiAl, CoSi and NbAs, a cutoff of 600 eV, 5 Å more vacuum or denser k-points in the self-consistent run moved r²SCAN's conductance by at most 1.3%, its excess energy by 0.2% and its work function by 0.09 eV (2%). Two other settings matter more. ", "lab_check": "The conductance hasn't been checked against measurements. The work functions missed our check, on 24 clean faces of ten elements, in films of 1.5 nm or more, against Derry, Kern and Worth's recommended values (as arXiv:1902.07811 quotes them). On average r²SCAN's were 0.28 eV (5.9%) off, PBEsol's 0.20 eV (4.2%) and RPBE's 0.41 eV (8.7%), mostly too low, where our mark was 5%. Their changes between faces were 38 to 43% off, against a mark of 35%, though about 89% had the right sign.", "results": {"r²SCAN": {"ballistic_conductance_along": {"[110]": {"in_quanta_of_2e2_over_h": 3.0, "per_area_of_the_cross_section_per_fOhm_m2": 1.29, "the_bulk's_per_fOhm_m2": 1.17, "over_the_bulk's": 1.09, "quanta_with_the_chemical_potential_shifted_by_eV": {"-0.2": 2.98, "-0.1": 3.0, "+0.1": 3.0, "+0.2": 3.02}, "conductivity_over_the_bulk's_if_all_states_had_one_lifetime": 1.12}}, "density_of_states_at_the_chemical_potential_per_eV_and_atom_of_the_conductor": 0.265, "the_bulk's_density_of_states": 0.282, "work_function_eV": 4.44, "excess_energy_eV_per_atom": 1.085, "excess_energy_per_nominal_surface_J_m2": 1.83}, "PBEsol": {"lengths_scaled_by": 0.9966, "ballistic_conductance_along": {"[110]": {"in_quanta_of_2e2_over_h": 3.0, "per_area_of_the_cross_section_per_fOhm_m2": 1.29, "the_bulk's_per_fOhm_m2": 1.18, "over_the_bulk's": 1.09, "quanta_with_the_chemical_potential_shifted_by_eV": {"-0.2": 2.97, "-0.1": 3.0, "+0.1": 3.0, "+0.2": 3.0}, "conductivity_over_the_bulk's_if_all_states_had_one_lifetime": 1.12}}, "density_of_states_at_the_chemical_potential_per_eV_and_atom_of_the_conductor": 0.278, "the_bulk's_density_of_states": 0.295, "work_function_eV": 4.52, "excess_energy_eV_per_atom": 1.118, "excess_energy_per_nominal_surface_J_m2": 1.89}, "RPBE": {"lengths_scaled_by": 1.0272, "ballistic_conductance_along": {"[110]": {"in_quanta_of_2e2_over_h": 3.0, "per_area_of_the_cross_section_per_fOhm_m2": 1.22, "the_bulk's_per_fOhm_m2": 1.12, "over_the_bulk's": 1.09, "quanta_with_the_chemical_potential_shifted_by_eV": {"-0.2": 2.98, "-0.1": 3.0, "+0.1": 3.0, "+0.2": 3.0}, "conductivity_over_the_bulk's_if_all_states_had_one_lifetime": 1.11}}, "density_of_states_at_the_chemical_potential_per_eV_and_atom_of_the_conductor": 0.292, "the_bulk's_density_of_states": 0.309, "work_function_eV": 4.29, "excess_energy_eV_per_atom": 0.797, "excess_energy_per_nominal_surface_J_m2": 1.27}}, "agreement_on_the_conductance_per_area": {"[110]": {"range_across_methods_as_percent_of_their_mean": 6, "it_is": "above the bulk's in every method"}}, "inside_the_wire": {"about": "In r²SCAN. The shares of the conductance along [110] weigh each state by its projections on the atoms' spheres, which favour d orbitals.", "a_bond_joins_atoms_of_the_ideal_cut_within_A": 3.03, "percent_of_the_bulk's_bonds_lost": 46, "mean_change_in_a_bond's_length_percent": -2.5, "widest_distance_across_between_nuclei_A": 3.2, "percent_of_atoms_that_lost_a_bond": 100, "percent_of_the_conductance_on_those": 100}, "structure_in_r²SCAN": {"repeat_A": [[2.5284, 0.0, 0.0]], "currents'_directions": {"[110]": [1.0, 0.0, 0.0]}, "atoms_A": [["Cu", 0.0, 4.394, 5.271], ["Cu", 1.264, 4.967, 7.253], ["Cu", 1.264, 2.333, 5.391], ["Cu", 0.0, 2.906, 7.373]]}, "run_times": ["r²SCAN relaxation of a bulk crystal, in VASP (1 atoms): 18 s on 16 vCPUs (AMD EPYC).", "r²SCAN bands of a bulk crystal, in VASP (1 atoms): 175 s on 16 vCPUs (AMD EPYC).", "PBEsol relaxation of a bulk crystal, in VASP, 2 runs (1 atoms): 5 to 10 s each on 16 vCPUs (AMD EPYC).", "PBEsol bands of a bulk crystal, in VASP (1 atoms): 83 s on 16 vCPUs (AMD EPYC).", "RPBE relaxation of a bulk crystal, in VASP, 2 runs (1 atoms): 6 to 14 s each on 16 vCPUs (AMD EPYC).", "RPBE bands of a bulk crystal, in VASP (1 atoms): 78 s on 16 vCPUs (AMD EPYC).", "PBEsol relaxation of a wire, in VASP, 2 runs (4 atoms): 32 to 38 s each on 16 vCPUs (AMD EPYC).", "r²SCAN relaxation of a wire, in VASP (4 atoms): 74 s on 16 vCPUs (AMD EPYC).", "r²SCAN single point of a wire, in VASP, 4 runs (4 atoms): 53 to 106 s each on 16 vCPUs (AMD EPYC).", "r²SCAN bands of a wire, in VASP (4 atoms): 187 s on 16 vCPUs (AMD EPYC).", "r²SCAN single point of a bulk crystal, in VASP (1 atoms): 53 s on 16 vCPUs (AMD EPYC).", "PBEsol bands of a wire, in VASP (4 atoms): 85 s on 16 vCPUs (AMD EPYC).", "PBEsol single point of a bulk crystal, in VASP (1 atoms): 20 s on 16 vCPUs (AMD EPYC).", "RPBE bands of a wire, in VASP (4 atoms): 80 s on 16 vCPUs (AMD EPYC).", "RPBE single point of a bulk crystal, in VASP (1 atoms): 20 s on 16 vCPUs (AMD EPYC)."]}